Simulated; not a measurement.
{"formula": "La2Cu3Zn5", "space_group": "Ibam", "property": "electric field gradients and quadrupole couplings", "method": {"name": "r²SCAN", "program": "dft", "known_error": "In our tests on 74 crystals, 83 quadrupole couplings of various elements lay typically 10% from the measured ones, and within 25% four times in five, though small ones can be far off."}, "notes": ["The gradients are for atoms at rest. Vzz is the tensor's principal value of largest size. A coupling is the size of eQVzz/h, for the isotope's tabulated quadrupole moment Q (Stone, IAEA, INDC(NDS)-0833, 2021). A site's number counts its element's sites in the structure's order."], "caution": "Some of these results are doubtful; see the notes after them.", "structure": {"cell": {"a": 10.354, "b": 12.674, "c": 5.549}, "sites": [["La", "8j", 0.2163, 0.3612, 0], ["Cu", "4a", 0, 0, 0.25], ["Cu", "8j", 0.0981, 0.6454, 0], ["Zn", "4b", 0.5, 0, 0.25], ["Zn", "8g", 0, 0.2049, 0.25], ["Zn", "8j", 0.1636, 0.0925, 0]], "relaxed_in": "r²SCAN", "starting_structure": "a calculated one from the Alexandria database"}, "values": {"sites": {"La": {"Vzz_1e21_V_per_m2": 1.7, "asymmetry": 0.48, "isotope": "139La", "quadrupole_coupling_size_MHz": 8.45, "highest_NQR_line_MHz": 1.77}, "Cu1": {"Vzz_1e21_V_per_m2": -2.73, "asymmetry": 0.38, "Vzz_axis": "along a", "isotope": "63Cu", "quadrupole_coupling_size_MHz": 14.5, "highest_NQR_line_MHz": 7.44}, "Cu2": {"Vzz_1e21_V_per_m2": 4.11, "asymmetry": 0.37, "Vzz_axis": "along c", "isotope": "63Cu", "quadrupole_coupling_size_MHz": 21.9, "highest_NQR_line_MHz": 11.2}, "Zn1": {"Vzz_1e21_V_per_m2": -4.42, "asymmetry": 0.98, "isotope": "67Zn", "quadrupole_coupling_size_MHz": 13.0, "highest_NQR_line_MHz": 3.46}, "Zn2": {"Vzz_1e21_V_per_m2": 2.96, "asymmetry": 0.61, "isotope": "67Zn", "quadrupole_coupling_size_MHz": 8.74, "highest_NQR_line_MHz": 2.47}, "Zn3": {"Vzz_1e21_V_per_m2": -3.2, "asymmetry": 0.31, "isotope": "67Zn", "quadrupole_coupling_size_MHz": 9.43, "highest_NQR_line_MHz": 2.78}}}, "ground_state": {"method": "r²SCAN", "program": "dft", "energy_above_hull_meV_per_atom": 46, "magnetic_order": "none"}, "notes_on_the_results": {"notes": ["By Löwdin's projections, Cu1's d orbitals hold 9.80 electrons, and dxy + dx²−y² − (dxz + dyz)/2 − dz² is +0.01, with z along the axis of Vzz; Cu2's d orbitals hold 9.75 electrons, and dxy + dx²−y² − (dxz + dyz)/2 − dz² is +0.01, with z along the axis of Vzz. These counts move charge from anions to cations, so they compare only between sites with like neighbours, and to about 0.03 electron. A positive imbalance makes Vzz more positive, but uneven p orbitals, which aren't counted, often outweigh it.", "At La, Zn1, Zn2 and Zn3, a coarser mesh of k-points may change the gradient by up to a quarter, or by 0.04 × 10²¹ V/m² where it is small.", "Where the asymmetry is near 1, Vzz's sign and axis say little."]}, "run_times": {"this_property": ["r²SCAN single point with electric field gradients, 2 runs (20 atoms): 58 s (540 k-points) and 76 s (288 k-points) on 16 vCPUs (Intel Xeon).", "r²SCAN single point (20 atoms, 288 k-points): 77 s on 16 vCPUs (Intel Xeon).", "Together these used 56 vCPU-minutes."]}}